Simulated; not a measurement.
{"formula": "Sc5SbAs4", "space_group": "I4/m", "property": "optical response and colour of a metal", "method": {"name": "r²SCAN", "program": "dft", "known_error": "In our tests on 21 metals, its reflectance near 633 nm missed the measured one by 4 percentage points in the median, but by 19 to 28 in copper, TiN and AuAl₂, and in an earlier test by 38 in VN."}, "notes": ["The spectrum is that of independent particles, without local fields or spin–orbit coupling. The free electrons' damping isn't calculated, but taken as 0.1 eV. The transitions between bands are smeared by 0.1 eV, and their lifetimes, which would smooth peaks and dips, are left out.", "A reflectance is a flat surface's at normal incidence, and the colour is that of its mirror reflection in daylight. They and ε are means over polarisations. The film is free-standing and has that mean ε, and the sunlight is AM1.5G. The sphere is far smaller than the wavelength, and a value for a range is a mean over photon energy.", "The lowest plasmon is taken as the first energy at which ε₁ rises through zero with an ε₂ under 2, or under 5 if that zero is sharp. The strongest peak of energy loss can lie far higher. Over 8 eV ε₁ often grazes zero, so the plasmon can be many eV wide, and another zero could have counted. Its energy hasn't been tested against measurement."], "structure": {"cell": {"a": 8.78, "c": 5.577}, "sites": [["Sc", "2a", 0, 0, 0], ["Sc", "8h", 0.1886, 0.3965, 0], ["Sb", "2b", 0, 0, 0.5], ["As", "8h", 0.1032, 0.7004, 0]], "relaxed_in": "r²SCAN", "starting_structure": "a calculated one from the Alexandria database"}, "values": {"unscreened_plasma_energy_of_free_electrons_eV": 2.62, "polarisation_of_plasmon_and_onset": "none, as they are those of the mean ε", "lowest_plasmon_eV": 16.9, "interband_onset_eV": null, "reflectance_percent": {"450 nm": 41, "550 nm": 42, "633 nm": 43, "650 nm": 43}, "permittivity_at_633_nm": {"ε1": 8.8, "ε2": 15}, "interband_ε2": {"0.5 eV": 3.9, "0.75 eV": 1.4, "1 eV": 9.2, "1.25 eV": 15, "1.5 eV": 16, "2 eV": 15, "3 eV": 13, "5 eV": 7.3}, "colour_CIELAB": {"L*": 71, "a*": 1, "b*": 1, "C*": 1}, "sunlight_absorbed_by_an_opaque_piece_percent": 57, "daylight_through_a_10_nm_film_percent": 30, "width_of_hyperbolic_range_eV": 0.0, "absorption_of_a_small_sphere_in_water_um2_per_um3": {"400 to 700 nm": 12, "700 to 1350 nm": 4.0}, "mean_interband_ε2_from_800_to_2500_nm": 9.1}, "ground_state": {"method": "r²SCAN", "program": "dft", "energy_above_hull_meV_per_atom": 28, "magnetic_order": "none"}, "notes_on_the_results": {"notes": ["The mean ε₁ first rises through zero at 0.61 eV, but with an ε₂ of 5.0 that is too damped to count as a plasmon. The lowest zero that is sharp, or has little loss, is the plasmon at 16.90 eV.", "Up to 8 eV, the mean ε₂ of the transitions between bands has local peaks of 16 at 1.5 eV and 8.6 at 6.7 eV. It is already over 1 at 0.3 eV, the lowest energy that is looked at, so no onset is given. A clear window, in which it stays under 1 just above the plasmon, is looked for only where the plasmon lies under 5 eV.", "Between 0.5 and 5 eV, a small sphere of it in water absorbs with its most prominent peak at 0.58 eV, where its cross-section for each volume is 10 μm² per μm³ and ε is −2.5 + 5.6i. By 5 eV that cross-section has risen further, to 68. The sphere's plasmon needs ε₁ near −3.5 and a small ε₂."]}, "run_times": {"this_property": ["r²SCAN single point with independent-particle optics (10 atoms, 320 k-points, 80-point k-mesh for the optics, 153 bands, k·p interpolation between the k-points): 70 s on 4 vCPUs (AMD EPYC)."]}}